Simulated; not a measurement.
{"formula": "Y8C3NS4", "space_group": "R-3m", "property": "orbital make-up of the electronic states", "method": {"name": "r²SCAN, with Löwdin's projections of the states", "program": "our DFT code", "known_error": "In our tests on 61 crystals, our DFT code and VASP agreed within 0.05 eV on a centre and 1 point on a share nine times in ten, but another choice of orbitals often changes a share by 10 to 60% of itself, and typically moves a centre by 0.1 eV, or by 0.3 for an early metal's d and 0.7 for a metal's p."}, "notes": ["Our DFT code projects the states on free atoms' orbitals, made orthogonal by Löwdin's method, and our own script averages over energy, so counts and shares are approximate.", "A shell's centre is the mean energy of the middle 80% of its filled states, over all its element's atoms, and its marks are the means around their 10% and 90% points. Its count includes its share of the bonds, so a formally empty shell has one too.", "What a shell has below the lowest energy that is counted, as in the 2s bands of N, O and F, is left out, so its count can be short.", "Energies are from the Fermi level, and states are counted down to −12 eV. A shell may have gaps between its marks, so its centre is a mean and needn't be a level. Weight in a distant band can pull a mark far out, and the centre too.", "Densities of states are of both spins, and are converged to about 5%, except beside narrow peaks and in dips. Those at the Fermi level are averaged over about 0.1 eV, so beside a steep edge they take in its tail.", "The rest of the states lies in shells that aren't named, such as most elements' outer s, or in no orbital, as between the atoms. Most metals' empty p shells aren't projected on, so their neighbours' counts and shares take in part of that weight.", "The d shell of Y is wide enough to take in part of the neighbours' states, so its weight in the filled states and at the Fermi level can be too high."], "values": {"filled_shells": {"Y 4d": {"electrons_per_atom": 1.7, "centre_eV": -3.17, "lower_mark_eV": -7.2, "upper_mark_eV": -1.2}, "C 2p": {"electrons_per_atom": 3.4, "centre_eV": -1.89, "lower_mark_eV": -2.7, "upper_mark_eV": -1.5}, "N 2p": {"electrons_per_atom": 4.2, "centre_eV": -3.29, "lower_mark_eV": -4.0, "upper_mark_eV": -2.7}, "S 3p": {"electrons_per_atom": 4.7, "centre_eV": -4.57, "lower_mark_eV": -5.6, "upper_mark_eV": -3.1}}, "states_at_the_fermi_level_per_eV_per_atom": 0.14, "mean_states_per_eV_per_atom_in_ranges_from_the_fermi_level": {"−1.5 to 0 eV": 0.12, "−0.3 to 0 eV": 0.12, "0 to 0.3 eV": 0.17, "0 to 1.5 eV": 0.27}, "shares_at_the_fermi_level_percent": {"Y 4d": 83, "C 2p": 7, "S 3p": 5, "N 2p": 1, "the rest": 4}, "states_at_the_fermi_level_per_eV_per_atom_of_its_element": {"Y 4d": 0.23, "C 2p": 0.052, "N 2p": 0.024, "S 3p": 0.03}}, "structure": {"cell": {"a": 7.39, "c": 18.93}, "sites": [["Y", "6c", 0, 0, 0.2381], ["Y", "18h", 0.1661, 0.8339, 0.0963], ["C", "9d", 0.5, 0, 0.5], ["N", "3b", 0, 0, 0.5], ["S", "3a", 0, 0, 0], ["S", "9e", 0.5, 0, 0]], "relaxed_in": "r²SCAN", "starting_structure": "a calculated one from the Alexandria database"}, "ground_state": {"method": "r²SCAN", "program": "our DFT code", "energy_above_hull_meV_per_atom": 0, "magnetic_order": "none"}, "notes_on_the_results": {"notes": ["Within 1.5 eV of the Fermi level the density of states, per eV and atom and averaged over about 0.1 eV, is highest (0.87) at the lower end of that range. Within 1.5 eV of the Fermi level it is lowest (0.006) at −0.90 eV."]}, "run_times": {"this_property": ["Our DFT code, r²SCAN single point with density of states (16 atoms, 6×6×6 k-mesh, 11×11×11 k-mesh for the density of states): 25 s on 16 vCPUs (AMD EPYC)."]}}